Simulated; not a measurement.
{"material": "amorphous In₅₈Sn₄₂ oxide", "family": "amorphous oxide semiconductors", "design": {"base": "Sn", "second": "In", "second_percent": 58, "third": null, "third_percent": 0, "fourth": null, "fourth_percent": 0}, "nominal_atomic_percent": {"In": 21.4, "O": 63.1, "Sn": 15.5}, "method": "One cell of this glass, which learned potentials quenched from the melt and DFT then relaxed. One cell's values scatter about the glass's. Springs kept the hot anions from pairing. So fast a quench leaves more disorder than a real glass has, and the composition may really crystallise or unmix. VASP then calculated the cells in r²SCAN+rVV10 at one k-point, without spin. A cell counts as relaxed if no force is over 0.15 eV/Å. A learned potential proposes how the ions follow a strain or a field, and directions in which it slides are pinned. That can leave one cell's modulus a fifth too high. The moduli are Voigt's averages, an upper bound. Neighbours are counted within 1.32 times the cation's usual distance to its three nearest anions, and their means are over the cations. The mean bond length averages each kind of bond's median. The formation energy is from the elements' crystals and molecules, whose runs had their own cutoff and k-meshes, with no correction. The electrons' responses are plain r²SCAN's. The spectrum is of independent electrons on a finer mesh, with the empty bands raised by HSE06's shift. Tauc's line is fitted where α is 30,000 to 200,000 per cm, and no gap is given where it ends well below the cells' lowest transitions. The index is at 633 nm, from ε∞ in a finite field, with that spectrum's dispersion.", "check_against_measurements": {"summary": "Against measurements on dense films and bulk glasses of oxides and oxynitrides, this method's mean error, and its root-mean-square error in a change, were: density 1% low and 5% (45 cases); Young's modulus 18% low and 21% (29 cases); index 1% high and 3% (34 cases); dielectric constant κ 3% low and 37% (76 cases); Tauc gap 13% low and 23% (31 cases, and 1 with no value). Over amorphous materials of all sorts, they were 1% high and 2% for 50 bond lengths, and 1% high and 13% for 53 coordination numbers. No formation energy or thermal conductivity was compared.", "properties": {"density": {"bar": "met", "least_change_taken_as_resolved": "12%"}, "Young's modulus": {"bar": "missed, with an error in a change of 21% (23% among films), against a bar of 11% and 64% for predicting no change", "least_change_taken_as_resolved": "26%"}, "refractive index": {"bar": "missed, with an error in a change of 4.1% among films, against a bar of 3.5% and 19% for predicting no change", "least_change_taken_as_resolved": "7%"}, "dielectric constant κ": {"bar": "missed, with an error in a change of 37% (45% among films), against a bar of 15% and 90% for predicting no change", "least_change_taken_as_resolved": "57%"}, "mean bond length": {"bar": "missed, with an error in a change of 2.7% among films, against a bar of 2% and 22% for predicting no change", "least_change_taken_as_resolved": "4%"}, "mean coordination number": {"bar": "missed, with an error in a change of 13% (15% among films), against a bar of 10% and 69% for predicting no change", "least_change_taken_as_resolved": "17%"}}}, "atoms_in_the_cell": {"In": 22, "O": 63, "Sn": 15}, "density_g_per_cm3": 6.717, "youngs_modulus_gpa": 109.27, "mean_coordination": 5.73, "mean_bond_length_angstrom": 2.119, "formation_energy_ev_per_atom": -1.757, "bulk_modulus_gpa": 117.559, "shear_modulus_gpa": 40.618, "failures": [], "structure_from_the_learned_potential": {"cubic_cell_side_angstrom": 10.965, "positions_angstrom": {"In": [[0.613, 8.727, 0.088], [2.522, 3.0, 2.325], [5.326, 2.071, 3.396], [2.655, 7.615, 2.573], [4.873, 7.367, 9.555], [7.904, 0.279, 3.789], [7.474, 7.817, 3.741], [10.815, 3.482, 0.303], [9.559, 0.931, 6.988], [1.668, 0.845, 10.291], [2.2, 0.528, 5.722], [5.161, 9.68, 5.651], [0.846, 3.571, 7.953], [8.086, 7.616, 0.308], [3.076, 10.699, 2.76], [10.749, 6.914, 5.54], [0.087, 0.22, 2.223], [7.804, 9.787, 8.417], [8.756, 0.386, 10.947], [2.746, 6.994, 7.173], [8.477, 3.589, 2.294], [5.21, 1.779, 0.187]], "O": [[3.283, 9.95, 4.696], [9.869, 4.977, 1.577], [4.005, 8.805, 7.332], [1.487, 6.865, 0.911], [9.953, 7.945, 1.223], [0.538, 5.668, 7.136], [9.385, 1.106, 4.914], [1.152, 8.239, 6.451], [4.691, 6.184, 7.747], [1.465, 9.41, 2.057], [10.486, 2.436, 2.308], [4.643, 9.318, 10.268], [4.83, 3.876, 4.322], [7.266, 2.059, 2.845], [6.618, 5.136, 8.68], [1.467, 3.817, 4.004], [4.242, 8.896, 2.243], [4.685, 3.282, 6.906], [8.685, 5.987, 10.117], [9.25, 4.008, 4.354], [6.877, 5.064, 5.826], [10.922, 10.767, 0.074], [3.326, 1.856, 4.03], [0.325, 5.051, 9.755], [6.603, 5.949, 3.055], [5.87, 7.451, 5.409], [9.116, 4.196, 8.266], [3.717, 1.011, 9.865], [3.834, 0.616, 7.037], [7.592, 2.266, 6.802], [9.036, 10.912, 2.072], [5.846, 0.807, 5.041], [6.608, 0.243, 0.054], [4.591, 3.279, 1.611], [7.031, 4.377, 0.825], [8.851, 2.719, 0.053], [3.987, 5.979, 2.72], [10.812, 7.958, 9.175], [8.912, 6.556, 6.912], [1.896, 9.911, 9.243], [8.422, 9.337, 10.293], [4.301, 5.306, 10.571], [1.799, 4.086, 0.775], [4.888, 0.458, 1.957], [2.035, 1.14, 1.445], [6.675, 8.008, 8.437], [10.364, 2.938, 6.437], [0.492, 2.336, 9.593], [2.691, 7.153, 9.317], [8.705, 0.709, 8.844], [0.672, 0.278, 7.149], [7.235, 8.831, 1.941], [9.405, 7.065, 3.951], [1.087, 6.823, 3.763], [2.726, 4.297, 8.769], [0.911, 0.81, 4.081], [7.159, 9.573, 4.765], [3.33, 5.697, 5.523], [6.016, 10.708, 7.742], [5.997, 7.13, 0.369], [5.969, 2.876, 9.524], [9.454, 9.626, 7.101], [1.949, 2.591, 6.459]], "Sn": [[3.1, 3.652, 5.332], [6.772, 6.543, 7.164], [5.725, 1.572, 6.891], [10.02, 6.133, 8.615], [8.523, 3.942, 6.268], [2.208, 5.522, 10.393], [4.731, 4.294, 8.648], [5.669, 9.672, 1.047], [3.967, 10.348, 8.647], [0.355, 9.418, 7.861], [5.41, 5.395, 1.356], [10.787, 2.562, 4.373], [5.164, 5.787, 4.494], [7.787, 4.054, 9.894], [10.667, 6.549, 2.379]]}}, "structure_relaxed_by_dft": {"cubic_cell_side_angstrom": 10.952, "positions_angstrom": {"In": [[0.62, 8.709, 0.088], [2.52, 2.989, 2.311], [5.32, 2.056, 3.408], [2.649, 7.609, 2.601], [4.872, 7.363, 9.537], [7.894, 0.263, 3.781], [7.468, 7.8, 3.75], [10.802, 3.482, 0.292], [9.55, 0.94, 6.978], [1.661, 0.844, 10.277], [2.207, 0.529, 5.725], [5.169, 9.661, 5.663], [0.836, 3.573, 7.932], [8.077, 7.607, 0.317], [3.06, 10.691, 2.779], [10.725, 6.929, 5.54], [0.087, 0.216, 2.216], [7.803, 9.771, 8.402], [8.751, 0.382, 10.932], [2.74, 6.994, 7.16], [8.459, 3.586, 2.284], [5.21, 1.791, 0.19]], "O": [[3.293, 9.921, 4.708], [9.852, 4.974, 1.571], [4.008, 8.794, 7.337], [1.5, 6.854, 0.922], [9.944, 7.932, 1.225], [0.533, 5.672, 7.114], [9.381, 1.094, 4.898], [1.153, 8.247, 6.444], [4.68, 6.175, 7.728], [1.448, 9.395, 2.07], [10.474, 2.425, 2.293], [4.658, 9.311, 10.261], [4.819, 3.866, 4.307], [7.264, 2.067, 2.881], [6.606, 5.125, 8.658], [1.46, 3.81, 3.984], [4.217, 8.89, 2.226], [4.677, 3.291, 6.885], [8.664, 5.979, 10.098], [9.236, 4.006, 4.33], [6.862, 5.053, 5.808], [10.906, 10.746, 0.059], [3.316, 1.842, 4.03], [0.318, 5.055, 9.743], [6.616, 5.916, 3.044], [5.852, 7.444, 5.392], [9.105, 4.198, 8.235], [3.712, 1.01, 9.875], [3.819, 0.635, 7.062], [7.586, 2.264, 6.774], [9.025, 10.887, 2.069], [5.828, 0.804, 5.063], [6.61, 0.261, 0.076], [4.588, 3.278, 1.613], [7.007, 4.342, 0.801], [8.839, 2.711, 0.038], [3.994, 5.983, 2.716], [10.795, 7.952, 9.164], [8.89, 6.568, 6.898], [1.905, 9.894, 9.234], [8.409, 9.32, 10.281], [4.296, 5.284, 10.553], [1.8, 4.08, 0.766], [4.881, 0.461, 1.973], [2.032, 1.132, 1.438], [6.666, 8.001, 8.415], [10.356, 2.939, 6.416], [0.495, 2.338, 9.572], [2.684, 7.154, 9.31], [8.704, 0.708, 8.831], [0.678, 0.299, 7.159], [7.209, 8.823, 1.963], [9.397, 7.059, 3.945], [1.089, 6.807, 3.78], [2.711, 4.296, 8.753], [0.914, 0.794, 4.081], [7.17, 9.556, 4.787], [3.325, 5.702, 5.507], [6.008, 10.698, 7.757], [5.996, 7.107, 0.363], [5.953, 2.84, 9.463], [9.453, 9.612, 7.083], [1.947, 2.594, 6.448]], "Sn": [[3.087, 3.661, 5.316], [6.761, 6.533, 7.148], [5.719, 1.579, 6.918], [10.003, 6.136, 8.601], [8.516, 3.939, 6.242], [2.203, 5.521, 10.379], [4.712, 4.289, 8.631], [5.661, 9.678, 1.057], [3.964, 10.338, 8.651], [0.36, 9.419, 7.858], [5.404, 5.381, 1.35], [10.776, 2.551, 4.357], [5.168, 5.771, 4.484], [7.779, 4.041, 9.864], [10.665, 6.537, 2.38]]}}, "run_times": ["melt and quench on the learned potential PET-MAD-S 1.6 (with VASP's single points, to correct its pressure), 6 runs (100 to 103 atoms): 2,515 to 6,695 s each on 16 vCPUs (AMD EPYC, Intel Xeon).", "r²SCAN+rVV10 relaxation in VASP, 6 runs (100 to 103 atoms): 487 to 5,392 s each on 16 vCPUs (AMD EPYC, Intel Xeon).", "r²SCAN response to a field in VASP, 4 runs (103 atoms): 1,199 to 3,203 s each on 16 vCPUs (AMD EPYC, Intel Xeon).", "r²SCAN+rVV10 force constants in VASP, 4 runs (103 atoms): 795 to 1,515 s each on 16 vCPUs (AMD EPYC, Intel Xeon).", "r²SCAN+rVV10 elastic constants in VASP, 6 runs (100 to 103 atoms): 1,418 to 2,544 s each on 16 vCPUs (AMD EPYC, Intel Xeon).", "HSE06 levels in VASP, 4 runs (103 atoms): 260 to 486 s each on 16 vCPUs (AMD EPYC, Intel Xeon).", "r²SCAN optical spectrum in VASP, 4 runs (103 atoms): 1,121 to 2,315 s each on 16 vCPUs (AMD EPYC, Intel Xeon)."]}